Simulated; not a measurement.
{"material": "amorphous Ta₀.₉Zr₀.₁O₁.₄₉N₀.₆₄ on GaN", "family": "amorphous insulators on GaN and silicon carbide", "design": {"channel": "GaN", "host": "Ta", "guest": "Zr", "share": 0.1, "nitrogen": 0.3}, "what": "one periodic stack of amorphous Ta₀.₉Zr₀.₁O₁.₄₉N₀.₆₄ and GaN(0001), with two interfaces", "formula": "Ga120Ta29Zr3H18N143O53", "method": "Quenched from the melt with the learned potential PET-MAD, and partly relaxed in r²SCAN with the channel's inner planes held. The barriers use this stack's line-up, HSE06 edges for the channel, and dielectric-dependent PBE0 edges for the vibrating glass. The channel is two mirrored halves, whose backs are capped with hydrogen and face each other across a gap.", "check_against_measurements": {"summary": "Barriers for holes were compared with 18 photoemission values from three groups, mostly of simple oxides on GaN. A change of insulator within one group's values was 0.63 eV off, against 1.03 eV for predicting no change, but among the metal oxides alone it was hardly better than predicting no change. Barriers for electrons failed the same check (1.6 eV off, no better than no change), and oxynitrides, the interface's own dipole and the other properties are unchecked.", "properties": {"barrier for holes": {"bar": "missed, with an error in a change of 0.63 eV, where 0.5 was allowed and predicting no change gives 1.03", "least_change_taken_as_resolved": "0.65 eV"}}, "failed": {"barrier for electrons": "an error in a change of 1.63 eV, against a bar of 0.50 and 1.60 for predicting no change"}}, "known_limit": "Against 12 measured cases on GaN and SiC, ten of this method's conduction edges were within about 0.8 eV, as often high as low. MgO's was about 3 eV too low, and that of an oxide of Al and Ti 1.5 eV too high. So a change in the barrier for electrons between insulators was no better than predicting none.", "caveats": ["By our own rule, a cell is partly crystallised if its cations' strongest Bragg peak is over half a perfect crystal's. Glassy ones have 0.15 to 0.4 of it, and some lie between.", "The hybrid's gaps of these glasses can miss those of real films by about 2 eV either way. Silica's is 9.9 eV against a measured 8.9 (Afanas'ev and Stesmans, 2000), and MgO's barriers on GaN are 2.3 eV for holes and 0.1 for electrons, against a measured 1.2 and 2.8 (Supardan and colleagues, 2019)."], "against_photoemission": "This very pair wasn't compared. In the check's Ta₂O₅ on GaN, the insulator's conduction edge over the channel's valence edge is 0.78 eV above one group's measured value, and the barrier for holes is 0.44 eV above one group's measured value. Nitrogen moves the valence edge, and this design may miss by another amount.", "quench_ps": 13.8, "partly_crystallised": false, "strongest_bragg_peak_of_the_cations": 0.311, "barriers_ev": {"electrons": 0.935, "holes": -0.258}, "r2scan_gap_at_one_k_point_ev": 1.692, "largest_force_left_ev_angstrom": 0.173, "structure_from_learned_potential": {"lattice_angstrom": [[9.567, 5.524, 0.0], [-9.567, 5.524, 0.0], [0.0, 0.0, 44.241]], "sites_fractional": [["Ga", 0.9945, 0.4976, 0.6314], ["Ga", 0.1636, 0.8409, 0.6333], ["Ga", 0.9985, 0.0039, 0.6344], ["Ga", 0.1709, 0.3387, 0.6348], ["Ga", 0.3322, 0.6709, 0.6321], ["Ga", 0.3309, 0.1721, 0.6341], ["Ga", 0.5014, 0.5084, 0.6362], ["Ga", 0.6634, 0.8354, 0.6331], ["Ga", 0.4972, 0.0055, 0.6339], ["Ga", 0.6628, 0.3341, 0.6328], ["Ga", 0.8295, 0.6685, 0.6319], ["Ga", 0.8312, 0.1714, 0.6341], ["N", 0.1616, 0.6698, 0.6199], ["N", 0.3305, 0.0052, 0.6193], ["N", 0.1647, 0.1698, 0.6197], ["N", 0.3347, 0.5049, 0.6193], ["N", 0.4977, 0.84, 0.6191], ["N", 0.4975, 0.3386, 0.6203], ["N", 0.6642, 0.67, 0.6185], ["N", 0.8319, 0.0041, 0.621], ["N", 0.6647, 0.1688, 0.6189], ["N", 0.8298, 0.4999, 0.6188], ["N", 0.996, 0.8364, 0.6193], ["N", 0.0026, 0.3349, 0.6197], ["Ga", 0.1663, 0.6673, 0.5753], ["Ga", 0.3333, 0.0009, 0.5753], ["Ga", 0.1666, 0.1671, 0.5756], ["Ga", 0.3339, 0.5001, 0.5755], ["Ga", 0.5, 0.8347, 0.5752], ["Ga", 0.4993, 0.3343, 0.5758], ["Ga", 0.6654, 0.6664, 0.5751], ["Ga", 0.8334, 0.0005, 0.5759], ["Ga", 0.6664, 0.1668, 0.5751], ["Ga", 0.8325, 0.4998, 0.5747], ["Ga", 0.9997, 0.834, 0.5752], ["Ga", 0.0009, 0.333, 0.5754], ["N", 0.0, 0.5, 0.561], ["N", 0.1667, 0.8333, 0.561], ["N", 0.0, 0.0, 0.561], ["N", 0.1667, 0.3333, 0.561], ["N", 0.3333, 0.6667, 0.561], ["N", 0.3333, 0.1667, 0.561], ["N", 0.5, 0.5, 0.561], ["N", 0.6667, 0.8333, 0.561], ["N", 0.5, 0.0, 0.561], ["N", 0.6667, 0.3333, 0.561], ["N", 0.8333, 0.6667, 0.561], ["N", 0.8333, 0.1667, 0.561], ["Ga", 0.0, 0.5, 0.5168], ["Ga", 0.1667, 0.8333, 0.5168], ["Ga", 0.0, 0.0, 0.5168], ["Ga", 0.1667, 0.3333, 0.5168], ["Ga", 0.3333, 0.6667, 0.5168], ["Ga", 0.3333, 0.1667, 0.5168], ["Ga", 0.5, 0.5, 0.5168], ["Ga", 0.6667, 0.8333, 0.5168], ["Ga", 0.5, 0.0, 0.5168], ["Ga", 0.6667, 0.3333, 0.5168], ["Ga", 0.8333, 0.6667, 0.5168], ["Ga", 0.8333, 0.1667, 0.5168], ["N", 0.1667, 0.6667, 0.5023], ["N", 0.3333, 1.0, 0.5023], ["N", 0.1667, 0.1667, 0.5023], ["N", 0.3333, 0.5, 0.5023], ["N", 0.5, 0.8333, 0.5023], ["N", 0.5, 0.3333, 0.5023], ["N", 0.6667, 0.6667, 0.5023], ["N", 0.8333, 1.0, 0.5023], ["N", 0.6667, 0.1667, 0.5023], ["N", 0.8333, 0.5, 0.5023], ["N", 0.0, 0.8333, 0.5023], ["N", 1.0, 0.3333, 0.5023], ["Ga", 0.1667, 0.6667, 0.4581], ["Ga", 0.3333, 1.0, 0.4581], ["Ga", 0.1667, 0.1667, 0.4581], ["Ga", 0.3333, 0.5, 0.4581], ["Ga", 0.5, 0.8333, 0.4581], ["Ga", 0.5, 0.3333, 0.4581], ["Ga", 0.6667, 0.6667, 0.4581], ["Ga", 0.8333, 1.0, 0.4581], ["Ga", 0.6667, 0.1667, 0.4581], ["Ga", 0.8333, 0.5, 0.4581], ["Ga", 0.0, 0.8333, 0.4581], ["Ga", 1.0, 0.3333, 0.4581], ["N", 0.0, 0.5, 0.4436], ["N", 0.1667, 0.8333, 0.4436], ["N", 0.0, 0.0, 0.4436], ["N", 0.1667, 0.3333, 0.4436], ["N", 0.3333, 0.6667, 0.4436], ["N", 0.3333, 0.1667, 0.4436], ["N", 0.5, 0.5, 0.4436], ["N", 0.6667, 0.8333, 0.4436], ["N", 0.5, 0.0, 0.4436], ["N", 0.6667, 0.3333, 0.4436], ["N", 0.8333, 0.6667, 0.4436], ["N", 0.8333, 0.1667, 0.4436], ["Ga", 0.0, 0.5, 0.3994], ["Ga", 0.1667, 0.8333, 0.3994], ["Ga", 0.0, 0.0, 0.3994], ["Ga", 0.1667, 0.3333, 0.3994], ["Ga", 0.3333, 0.6667, 0.3994], ["Ga", 0.3333, 0.1667, 0.3994], ["Ga", 0.5, 0.5, 0.3994], ["Ga", 0.6667, 0.8333, 0.3994], ["Ga", 0.5, 0.0, 0.3994], ["Ga", 0.6667, 0.3333, 0.3994], ["Ga", 0.8333, 0.6667, 0.3994], ["Ga", 0.8333, 0.1667, 0.3994], ["N", 0.1667, 0.6667, 0.3849], ["N", 0.3333, 1.0, 0.3849], ["N", 0.1667, 0.1667, 0.3849], ["N", 0.3333, 0.5, 0.3849], ["N", 0.5, 0.8333, 0.3849], ["N", 0.5, 0.3333, 0.3849], ["N", 0.6667, 0.6667, 0.3849], ["N", 0.8333, 1.0, 0.3849], ["N", 0.6667, 0.1667, 0.3849], ["N", 0.8333, 0.5, 0.3849], ["N", 0.0, 0.8333, 0.3849], ["N", 1.0, 0.3333, 0.3849], ["H", 0.3333, 1.0, 0.3619], ["H", 0.1667, 0.1667, 0.3619], ["H", 0.3333, 0.5, 0.3619], ["H", 0.5, 0.8333, 0.3619], ["H", 0.6667, 0.6667, 0.3619], ["H", 0.6667, 0.1667, 0.3619], ["H", 0.8333, 0.5, 0.3619], ["H", 0.0, 0.8333, 0.3619], ["H", 1.0, 0.3333, 0.3619], ["Ga", 0.9999, 0.4965, 0.0028], ["Ga", 0.1692, 0.8274, 0.999], ["Ga", 0.9987, 0.991, 0.0005], ["Ga", 0.16, 0.3231, 0.9999], ["Ga", 0.3327, 0.6636, 0.9987], ["Ga", 0.3317, 0.1647, 0.0017], ["Ga", 0.4972, 0.4995, 0.0], ["Ga", 0.6633, 0.8389, 0.9963], ["Ga", 0.499, 0.0001, 0.9996], ["Ga", 0.6626, 0.3297, 0.9996], ["Ga", 0.8275, 0.66, 0.0025], ["Ga", 0.8267, 0.1596, 0.0026], ["N", 0.1675, 0.6628, 0.0151], ["N", 0.3306, 0.9958, 0.0144], ["N", 0.1618, 0.1591, 0.0155], ["N", 0.3279, 0.4933, 0.0135], ["N", 0.4969, 0.8325, 0.0141], ["N", 0.4992, 0.3346, 0.0148], ["N", 0.664, 0.6698, 0.0134], ["N", 0.8331, 0.9937, 0.014], ["N", 0.6622, 0.166, 0.0156], ["N", 0.8299, 0.4943, 0.0146], ["N", 0.9991, 0.8254, 0.0142], ["N", 0.9969, 0.3278, 0.0157], ["Ga", 0.1678, 0.6668, 0.0589], ["Ga", 0.3331, 0.9988, 0.0585], ["Ga", 0.166, 0.1659, 0.0591], ["Ga", 0.3325, 0.4992, 0.0582], ["Ga", 0.5, 0.8333, 0.0581], ["Ga", 0.5003, 0.3339, 0.0588], ["Ga", 0.6659, 0.668, 0.0582], ["Ga", 0.8331, 0.9982, 0.0585], ["Ga", 0.6655, 0.1665, 0.0592], ["Ga", 0.8325, 0.4985, 0.0591], ["Ga", 0.0008, 0.8326, 0.0587], ["Ga", 0.0002, 0.3324, 0.0593], ["N", 0.0, 0.5, 0.0732], ["N", 0.1667, 0.8333, 0.0732], ["N", 0.0, 0.0, 0.0732], ["N", 0.1667, 0.3333, 0.0732], ["N", 0.3333, 0.6667, 0.0732], ["N", 0.3333, 0.1667, 0.0732], ["N", 0.5, 0.5, 0.0732], ["N", 0.6667, 0.8333, 0.0732], ["N", 0.5, 0.0, 0.0732], ["N", 0.6667, 0.3333, 0.0732], ["N", 0.8333, 0.6667, 0.0732], ["N", 0.8333, 0.1667, 0.0732], ["Ga", 0.0, 0.5, 0.1174], ["Ga", 0.1667, 0.8333, 0.1174], ["Ga", 0.0, 0.0, 0.1174], ["Ga", 0.1667, 0.3333, 0.1174], ["Ga", 0.3333, 0.6667, 0.1174], ["Ga", 0.3333, 0.1667, 0.1174], ["Ga", 0.5, 0.5, 0.1174], ["Ga", 0.6667, 0.8333, 0.1174], ["Ga", 0.5, 0.0, 0.1174], ["Ga", 0.6667, 0.3333, 0.1174], ["Ga", 0.8333, 0.6667, 0.1174], ["Ga", 0.8333, 0.1667, 0.1174], ["N", 0.1667, 0.6667, 0.1319], ["N", 0.3333, 1.0, 0.1319], ["N", 0.1667, 0.1667, 0.1319], ["N", 0.3333, 0.5, 0.1319], ["N", 0.5, 0.8333, 0.1319], ["N", 0.5, 0.3333, 0.1319], ["N", 0.6667, 0.6667, 0.1319], ["N", 0.8333, 1.0, 0.1319], ["N", 0.6667, 0.1667, 0.1319], ["N", 0.8333, 0.5, 0.1319], ["N", 0.0, 0.8333, 0.1319], ["N", 1.0, 0.3333, 0.1319], ["Ga", 0.1667, 0.6667, 0.1761], ["Ga", 0.3333, 1.0, 0.1761], ["Ga", 0.1667, 0.1667, 0.1761], ["Ga", 0.3333, 0.5, 0.1761], ["Ga", 0.5, 0.8333, 0.1761], ["Ga", 0.5, 0.3333, 0.1761], ["Ga", 0.6667, 0.6667, 0.1761], ["Ga", 0.8333, 1.0, 0.1761], ["Ga", 0.6667, 0.1667, 0.1761], ["Ga", 0.8333, 0.5, 0.1761], ["Ga", 0.0, 0.8333, 0.1761], ["Ga", 1.0, 0.3333, 0.1761], ["N", 0.0, 0.5, 0.1906], ["N", 0.1667, 0.8333, 0.1906], ["N", 0.0, 0.0, 0.1906], ["N", 0.1667, 0.3333, 0.1906], ["N", 0.3333, 0.6667, 0.1906], ["N", 0.3333, 0.1667, 0.1906], ["N", 0.5, 0.5, 0.1906], ["N", 0.6667, 0.8333, 0.1906], ["N", 0.5, 0.0, 0.1906], ["N", 0.6667, 0.3333, 0.1906], ["N", 0.8333, 0.6667, 0.1906], ["N", 0.8333, 0.1667, 0.1906], ["Ga", 0.0, 0.5, 0.2348], ["Ga", 0.1667, 0.8333, 0.2348], ["Ga", 0.0, 0.0, 0.2348], ["Ga", 0.1667, 0.3333, 0.2348], ["Ga", 0.3333, 0.6667, 0.2348], ["Ga", 0.3333, 0.1667, 0.2348], ["Ga", 0.5, 0.5, 0.2348], ["Ga", 0.6667, 0.8333, 0.2348], ["Ga", 0.5, 0.0, 0.2348], ["Ga", 0.6667, 0.3333, 0.2348], ["Ga", 0.8333, 0.6667, 0.2348], ["Ga", 0.8333, 0.1667, 0.2348], ["N", 0.1667, 0.6667, 0.2493], ["N", 0.3333, 1.0, 0.2493], ["N", 0.1667, 0.1667, 0.2493], ["N", 0.3333, 0.5, 0.2493], ["N", 0.5, 0.8333, 0.2493], ["N", 0.5, 0.3333, 0.2493], ["N", 0.6667, 0.6667, 0.2493], ["N", 0.8333, 1.0, 0.2493], ["N", 0.6667, 0.1667, 0.2493], ["N", 0.8333, 0.5, 0.2493], ["N", 0.0, 0.8333, 0.2493], ["N", 1.0, 0.3333, 0.2493], ["H", 0.3333, 1.0, 0.2723], ["H", 0.1667, 0.1667, 0.2723], ["H", 0.3333, 0.5, 0.2723], ["H", 0.5, 0.8333, 0.2723], ["H", 0.6667, 0.6667, 0.2723], ["H", 0.6667, 0.1667, 0.2723], ["H", 0.8333, 0.5, 0.2723], ["H", 0.0, 0.8333, 0.2723], ["H", 1.0, 0.3333, 0.2723], ["O", 0.3494, 0.3471, 0.8447], ["O", 0.6653, 0.5005, 0.8206], ["O", 0.1906, 0.2145, 0.9006], ["N", 0.1052, 0.0613, 0.7921], ["O", 0.9524, 0.848, 0.903], ["O", 0.6743, 0.6667, 0.9133], ["O", 0.0196, 0.9587, 0.957], ["Ta", 0.9043, 0.4404, 0.8904], ["Ta", 0.1118, 0.6727, 0.7735], ["O", 0.024, 0.0083, 0.676], ["Ta", 0.8014, 0.8655, 0.8861], ["O", 0.4915, 0.0483, 0.6743], ["Ta", 0.3306, 0.3646, 0.7063], ["O", 0.2899, 0.7719, 0.897], ["O", 0.6991, 0.7295, 0.8546], ["N", 0.0206, 0.5036, 0.7965], ["O", 0.7263, 0.7025, 0.7294], ["O", 0.5058, 0.3544, 0.7189], ["O", 0.4964, 0.8272, 0.726], ["O", 0.2058, 0.3475, 0.6758], ["O", 0.7279, 0.3319, 0.7914], ["Ta", 0.1525, 0.9923, 0.7001], ["O", 0.425, 0.9047, 0.8499], ["Ta", 0.8782, 0.8527, 0.755], ["N", 0.1171, 0.2691, 0.9574], ["O", 0.8398, 0.0286, 0.9092], ["N", 0.1358, 0.6576, 0.7308], ["O", 0.3037, 0.0477, 0.9078], ["Ta", 0.2515, 0.0249, 0.7691], ["O", 0.803, 0.4866, 0.7194], ["Ta", 0.7923, 0.2272, 0.7717], ["N", 0.9286, 0.2153, 0.7964], ["O", 0.9479, 0.689, 0.836], ["N", 0.8068, 0.1608, 0.9608], ["N", 0.213, 0.5122, 0.8401], ["O", 0.3365, 0.0669, 0.726], ["N", 0.6358, 0.8633, 0.9543], ["Ta", 0.9672, 0.3064, 0.942], ["O", 0.9082, 0.6295, 0.7742], ["Ta", 0.0162, 0.3624, 0.8284], ["Ta", 0.1958, 0.6608, 0.9302], ["N", 0.3207, 0.6736, 0.6753], ["N", 0.1584, 0.8434, 0.6771], ["O", 0.0085, 0.6396, 0.9115], ["N", 0.3807, 0.5807, 0.897], ["N", 0.8941, 0.0265, 0.7489], ["O", 0.4763, 0.6906, 0.8335], ["O", 0.1444, 0.8482, 0.7924], ["Zr", 0.4867, 0.8623, 0.769], ["O", 0.587, 0.7648, 0.7829], ["O", 0.8051, 0.648, 0.6728], ["Ta", 0.3886, 0.0351, 0.8679], ["O", 0.8264, 0.6408, 0.959], ["O", 0.1937, 0.3753, 0.7844], ["O", 0.3881, 0.9777, 0.7743], ["Ta", 0.1654, 0.1409, 0.9388], ["O", 0.3851, 0.2157, 0.786], ["Ta", 0.4719, 0.3337, 0.8187], ["Ta", 0.9875, 0.7683, 0.9373], ["O", 0.0112, 0.48, 0.9606], ["O", 0.1955, 0.2148, 0.7331], ["O", 0.4888, 0.2023, 0.8447], ["O", 0.6358, 0.3414, 0.9573], ["Zr", 0.2365, 0.3885, 0.876], ["N", 0.507, 0.5249, 0.6794], ["O", 0.6578, 0.2034, 0.7255], ["Ta", 0.5035, 0.1795, 0.7021], ["N", 0.5896, 0.8499, 0.8965], ["N", 0.0712, 0.9086, 0.7381], ["N", 0.834, 0.2637, 0.9081], ["N", 0.3267, 0.1705, 0.9596], ["O", 0.6572, 0.3351, 0.6753], ["Ta", 0.515, 0.6905, 0.9326], ["O", 0.8317, 0.2159, 0.6741], ["O", 0.7596, 0.4792, 0.8997], ["N", 0.8324, 0.8015, 0.797], ["Ta", 0.3178, 0.5481, 0.8032], ["N", 0.3364, 0.6576, 0.9555], ["Ta", 0.8339, 0.3414, 0.7026], ["O", 0.9224, 0.9636, 0.8547], ["Ta", 0.4712, 0.1581, 0.9315], ["O", 0.4726, 0.5046, 0.7975], ["O", 0.2127, 0.977, 0.8505], ["Ta", 0.0591, 0.1758, 0.7693], ["O", 0.6284, 0.8155, 0.6737], ["Ta", 0.4279, 0.743, 0.8715], ["Zr", 0.0267, 0.8981, 0.8278], ["O", 0.3271, 0.1757, 0.6774], ["O", 0.038, 0.2663, 0.861], ["Ta", 0.6471, 0.6834, 0.8138], ["O", 0.5212, 0.5361, 0.9576], ["N", 0.1565, 0.7912, 0.9559], ["O", 0.3662, 0.5256, 0.7265], ["O", 0.4924, 0.335, 0.9111], ["Ta", 0.8604, 0.527, 0.8116], ["Ta", 0.6399, 0.4862, 0.9292], ["Ta", 0.6836, 0.5489, 0.7035], ["O", 0.9892, 0.5, 0.6753], ["Ta", 0.1521, 0.6712, 0.6905], ["O", 0.0955, 0.4696, 0.9073], ["Ta", 0.6807, 0.0413, 0.9256], ["Ta", 0.4781, 0.6931, 0.6978], ["N", 0.557, 0.0946, 0.9013], ["O", 0.6558, 0.0489, 0.7767], ["N", 0.8853, 0.4098, 0.8478], ["O", 0.5146, 0.0422, 0.9582], ["O", 0.9197, 0.3135, 0.7359], ["N", 0.2964, 0.6905, 0.7836]]}, "structure_after_r2scan": {"lattice_angstrom": [[9.567, 5.524, 0.0], [-9.567, 5.524, 0.0], [0.0, 0.0, 44.241]], "sites_fractional": [["Ga", 0.9968, 0.4977, 0.6319], ["Ga", 0.1658, 0.841, 0.6338], ["Ga", 0.0012, 0.0044, 0.6347], ["Ga", 0.1736, 0.3391, 0.6352], ["Ga", 0.3358, 0.6719, 0.6329], ["Ga", 0.3334, 0.1728, 0.6343], ["Ga", 0.5045, 0.5094, 0.6367], ["Ga", 0.6661, 0.8361, 0.6333], ["Ga", 0.4991, 0.0061, 0.6341], ["Ga", 0.6653, 0.3347, 0.6332], ["Ga", 0.832, 0.6688, 0.6325], ["Ga", 0.8329, 0.1713, 0.6341], ["N", 0.1643, 0.6698, 0.6202], ["N", 0.3324, 0.0056, 0.6194], ["N", 0.1671, 0.1705, 0.6197], ["N", 0.3374, 0.5057, 0.6196], ["N", 0.5002, 0.8409, 0.6192], ["N", 0.5002, 0.3394, 0.6205], ["N", 0.6673, 0.6708, 0.6187], ["N", 0.8346, 0.0047, 0.6209], ["N", 0.6666, 0.1696, 0.619], ["N", 0.8325, 0.5003, 0.619], ["N", 0.9983, 0.8367, 0.6194], ["N", 0.0049, 0.3354, 0.6199], ["Ga", 0.1667, 0.6675, 0.5755], ["Ga", 0.3335, 0.0011, 0.5755], ["Ga", 0.1669, 0.1673, 0.5758], ["Ga", 0.3343, 0.5003, 0.5758], ["Ga", 0.5002, 0.8348, 0.5754], ["Ga", 0.4997, 0.3346, 0.5761], ["Ga", 0.6658, 0.6664, 0.5754], ["Ga", 0.8337, 0.0006, 0.576], ["Ga", 0.6664, 0.1668, 0.5753], ["Ga", 0.8328, 0.4998, 0.575], ["Ga", 0.9998, 0.834, 0.5755], ["Ga", 0.0013, 0.3332, 0.5756], ["N", 0.0, 0.5, 0.561], ["N", 0.1667, 0.8333, 0.561], ["N", 0.0, 0.0, 0.561], ["N", 0.1667, 0.3333, 0.561], ["N", 0.3333, 0.6667, 0.561], ["N", 0.3333, 0.1667, 0.561], ["N", 0.5, 0.5, 0.561], ["N", 0.6667, 0.8333, 0.561], ["N", 0.5, 0.0, 0.561], ["N", 0.6667, 0.3333, 0.561], ["N", 0.8333, 0.6667, 0.561], ["N", 0.8333, 0.1667, 0.561], ["Ga", 0.0, 0.5, 0.5168], ["Ga", 0.1667, 0.8333, 0.5168], ["Ga", 0.0, 0.0, 0.5168], ["Ga", 0.1667, 0.3333, 0.5168], ["Ga", 0.3333, 0.6667, 0.5168], ["Ga", 0.3333, 0.1667, 0.5168], ["Ga", 0.5, 0.5, 0.5168], ["Ga", 0.6667, 0.8333, 0.5168], ["Ga", 0.5, 0.0, 0.5168], ["Ga", 0.6667, 0.3333, 0.5168], ["Ga", 0.8333, 0.6667, 0.5168], ["Ga", 0.8333, 0.1667, 0.5168], ["N", 0.1667, 0.6667, 0.5023], ["N", 0.3333, 1.0, 0.5023], ["N", 0.1667, 0.1667, 0.5023], ["N", 0.3333, 0.5, 0.5023], ["N", 0.5, 0.8333, 0.5023], ["N", 0.5, 0.3333, 0.5023], ["N", 0.6667, 0.6667, 0.5023], ["N", 0.8333, 1.0, 0.5023], ["N", 0.6667, 0.1667, 0.5023], ["N", 0.8333, 0.5, 0.5023], ["N", 0.0, 0.8333, 0.5023], ["N", 1.0, 0.3333, 0.5023], ["Ga", 0.1667, 0.6667, 0.4581], ["Ga", 0.3333, 1.0, 0.4581], ["Ga", 0.1667, 0.1667, 0.4581], ["Ga", 0.3333, 0.5, 0.4581], ["Ga", 0.5, 0.8333, 0.4581], ["Ga", 0.5, 0.3333, 0.4581], ["Ga", 0.6667, 0.6667, 0.4581], ["Ga", 0.8333, 1.0, 0.4581], ["Ga", 0.6667, 0.1667, 0.4581], ["Ga", 0.8333, 0.5, 0.4581], ["Ga", 0.0, 0.8333, 0.4581], ["Ga", 1.0, 0.3333, 0.4581], ["N", 0.0, 0.5, 0.4436], ["N", 0.1667, 0.8333, 0.4436], ["N", 0.0, 0.0, 0.4436], ["N", 0.1667, 0.3333, 0.4436], ["N", 0.3333, 0.6667, 0.4436], ["N", 0.3333, 0.1667, 0.4436], ["N", 0.5, 0.5, 0.4436], ["N", 0.6667, 0.8333, 0.4436], ["N", 0.5, 0.0, 0.4436], ["N", 0.6667, 0.3333, 0.4436], ["N", 0.8333, 0.6667, 0.4436], ["N", 0.8333, 0.1667, 0.4436], ["Ga", 0.0, 0.5, 0.3994], ["Ga", 0.1667, 0.8333, 0.3994], ["Ga", 0.0, 0.0, 0.3994], ["Ga", 0.1667, 0.3333, 0.3994], ["Ga", 0.3333, 0.6667, 0.3994], ["Ga", 0.3333, 0.1667, 0.3994], ["Ga", 0.5, 0.5, 0.3994], ["Ga", 0.6667, 0.8333, 0.3994], ["Ga", 0.5, 0.0, 0.3994], ["Ga", 0.6667, 0.3333, 0.3994], ["Ga", 0.8333, 0.6667, 0.3994], ["Ga", 0.8333, 0.1667, 0.3994], ["N", 0.1667, 0.6667, 0.3849], ["N", 0.3333, 1.0, 0.3849], ["N", 0.1667, 0.1667, 0.3849], ["N", 0.3333, 0.5, 0.3849], ["N", 0.5, 0.8333, 0.3849], ["N", 0.5, 0.3333, 0.3849], ["N", 0.6667, 0.6667, 0.3849], ["N", 0.8333, 1.0, 0.3849], ["N", 0.6667, 0.1667, 0.3849], ["N", 0.8333, 0.5, 0.3849], ["N", 0.0, 0.8333, 0.3849], ["N", 1.0, 0.3333, 0.3849], ["H", 0.3333, 1.0, 0.3619], ["H", 0.1667, 0.1667, 0.3619], ["H", 0.3333, 0.5, 0.3619], ["H", 0.5, 0.8333, 0.3619], ["H", 0.6667, 0.6667, 0.3619], ["H", 0.6667, 0.1667, 0.3619], ["H", 0.8333, 0.5, 0.3619], ["H", 0.0, 0.8333, 0.3619], ["H", 1.0, 0.3333, 0.3619], ["Ga", 0.0032, 0.4955, 0.0014], ["Ga", 0.1723, 0.8263, 0.9979], ["Ga", 0.0026, 0.9904, 0.9998], ["Ga", 0.1612, 0.3209, 0.9996], ["Ga", 0.3337, 0.6644, 0.9992], ["Ga", 0.3337, 0.165, 0.0018], ["Ga", 0.499, 0.4995, 1.0], ["Ga", 0.6649, 0.8391, 0.9969], ["Ga", 0.5015, 0.0013, 0.0], ["Ga", 0.6651, 0.3301, 0.0], ["Ga", 0.8319, 0.6607, 0.0017], ["Ga", 0.8297, 0.161, 0.0025], ["N", 0.1679, 0.6617, 0.0151], ["N", 0.3323, 0.9956, 0.0143], ["N", 0.1639, 0.1582, 0.0157], ["N", 0.3294, 0.4927, 0.0135], ["N", 0.4992, 0.8337, 0.0145], ["N", 0.5017, 0.3353, 0.0149], ["N", 0.6674, 0.6697, 0.0132], ["N", 0.8364, 0.9943, 0.0137], ["N", 0.665, 0.1666, 0.0159], ["N", 0.8338, 0.4946, 0.0142], ["N", 0.0023, 0.8249, 0.0141], ["N", 0.9996, 0.328, 0.0157], ["Ga", 0.1674, 0.6667, 0.0586], ["Ga", 0.333, 0.9987, 0.0583], ["Ga", 0.1659, 0.1657, 0.0591], ["Ga", 0.3324, 0.4989, 0.058], ["Ga", 0.5, 0.8336, 0.0583], ["Ga", 0.5004, 0.334, 0.0588], ["Ga", 0.6666, 0.668, 0.058], ["Ga", 0.8336, 0.9983, 0.0582], ["Ga", 0.6659, 0.1668, 0.0592], ["Ga", 0.8333, 0.4988, 0.0587], ["Ga", 0.0013, 0.8327, 0.0584], ["Ga", 0.0005, 0.3328, 0.0591], ["N", 0.0, 0.5, 0.0732], ["N", 0.1667, 0.8333, 0.0732], ["N", 0.0, 0.0, 0.0732], ["N", 0.1667, 0.3333, 0.0732], ["N", 0.3333, 0.6667, 0.0732], ["N", 0.3333, 0.1667, 0.0732], ["N", 0.5, 0.5, 0.0732], ["N", 0.6667, 0.8333, 0.0732], ["N", 0.5, 0.0, 0.0732], ["N", 0.6667, 0.3333, 0.0732], ["N", 0.8333, 0.6667, 0.0732], ["N", 0.8333, 0.1667, 0.0732], ["Ga", 0.0, 0.5, 0.1174], ["Ga", 0.1667, 0.8333, 0.1174], ["Ga", 0.0, 0.0, 0.1174], ["Ga", 0.1667, 0.3333, 0.1174], ["Ga", 0.3333, 0.6667, 0.1174], ["Ga", 0.3333, 0.1667, 0.1174], ["Ga", 0.5, 0.5, 0.1174], ["Ga", 0.6667, 0.8333, 0.1174], ["Ga", 0.5, 0.0, 0.1174], ["Ga", 0.6667, 0.3333, 0.1174], ["Ga", 0.8333, 0.6667, 0.1174], ["Ga", 0.8333, 0.1667, 0.1174], ["N", 0.1667, 0.6667, 0.1319], ["N", 0.3333, 1.0, 0.1319], ["N", 0.1667, 0.1667, 0.1319], ["N", 0.3333, 0.5, 0.1319], ["N", 0.5, 0.8333, 0.1319], ["N", 0.5, 0.3333, 0.1319], ["N", 0.6667, 0.6667, 0.1319], ["N", 0.8333, 1.0, 0.1319], ["N", 0.6667, 0.1667, 0.1319], ["N", 0.8333, 0.5, 0.1319], ["N", 0.0, 0.8333, 0.1319], ["N", 1.0, 0.3333, 0.1319], ["Ga", 0.1667, 0.6667, 0.1761], ["Ga", 0.3333, 1.0, 0.1761], ["Ga", 0.1667, 0.1667, 0.1761], ["Ga", 0.3333, 0.5, 0.1761], ["Ga", 0.5, 0.8333, 0.1761], ["Ga", 0.5, 0.3333, 0.1761], ["Ga", 0.6667, 0.6667, 0.1761], ["Ga", 0.8333, 1.0, 0.1761], ["Ga", 0.6667, 0.1667, 0.1761], ["Ga", 0.8333, 0.5, 0.1761], ["Ga", 0.0, 0.8333, 0.1761], ["Ga", 1.0, 0.3333, 0.1761], ["N", 0.0, 0.5, 0.1906], ["N", 0.1667, 0.8333, 0.1906], ["N", 0.0, 0.0, 0.1906], ["N", 0.1667, 0.3333, 0.1906], ["N", 0.3333, 0.6667, 0.1906], ["N", 0.3333, 0.1667, 0.1906], ["N", 0.5, 0.5, 0.1906], ["N", 0.6667, 0.8333, 0.1906], ["N", 0.5, 0.0, 0.1906], ["N", 0.6667, 0.3333, 0.1906], ["N", 0.8333, 0.6667, 0.1906], ["N", 0.8333, 0.1667, 0.1906], ["Ga", 0.0, 0.5, 0.2348], ["Ga", 0.1667, 0.8333, 0.2348], ["Ga", 0.0, 0.0, 0.2348], ["Ga", 0.1667, 0.3333, 0.2348], ["Ga", 0.3333, 0.6667, 0.2348], ["Ga", 0.3333, 0.1667, 0.2348], ["Ga", 0.5, 0.5, 0.2348], ["Ga", 0.6667, 0.8333, 0.2348], ["Ga", 0.5, 0.0, 0.2348], ["Ga", 0.6667, 0.3333, 0.2348], ["Ga", 0.8333, 0.6667, 0.2348], ["Ga", 0.8333, 0.1667, 0.2348], ["N", 0.1667, 0.6667, 0.2493], ["N", 0.3333, 1.0, 0.2493], ["N", 0.1667, 0.1667, 0.2493], ["N", 0.3333, 0.5, 0.2493], ["N", 0.5, 0.8333, 0.2493], ["N", 0.5, 0.3333, 0.2493], ["N", 0.6667, 0.6667, 0.2493], ["N", 0.8333, 1.0, 0.2493], ["N", 0.6667, 0.1667, 0.2493], ["N", 0.8333, 0.5, 0.2493], ["N", 0.0, 0.8333, 0.2493], ["N", 1.0, 0.3333, 0.2493], ["H", 0.3333, 1.0, 0.2723], ["H", 0.1667, 0.1667, 0.2723], ["H", 0.3333, 0.5, 0.2723], ["H", 0.5, 0.8333, 0.2723], ["H", 0.6667, 0.6667, 0.2723], ["H", 0.6667, 0.1667, 0.2723], ["H", 0.8333, 0.5, 0.2723], ["H", 0.0, 0.8333, 0.2723], ["H", 1.0, 0.3333, 0.2723], ["O", 0.3611, 0.3475, 0.8475], ["O", 0.6742, 0.4922, 0.8246], ["O", 0.1993, 0.229, 0.9012], ["N", 0.0983, 0.0556, 0.7914], ["O", 0.9654, 0.8518, 0.9028], ["O", 0.6773, 0.6678, 0.9144], ["O", 0.0294, 0.9546, 0.9574], ["Ta", 0.9109, 0.4368, 0.8884], ["Ta", 0.1324, 0.6901, 0.7737], ["O", 0.0311, 0.0099, 0.6759], ["Ta", 0.8173, 0.8751, 0.8871], ["O", 0.4954, 0.0484, 0.6746], ["Ta", 0.3366, 0.3661, 0.7066], ["O", 0.3076, 0.8008, 0.8962], ["O", 0.7212, 0.7297, 0.8567], ["N", 0.0355, 0.5206, 0.7966], ["O", 0.7366, 0.6997, 0.7308], ["O", 0.5134, 0.3574, 0.7191], ["O", 0.5204, 0.8245, 0.7283], ["O", 0.2118, 0.3499, 0.6761], ["O", 0.7409, 0.3426, 0.789], ["Ta", 0.1609, 0.9941, 0.6996], ["O", 0.4333, 0.9032, 0.8476], ["Ta", 0.889, 0.8507, 0.7565], ["N", 0.1172, 0.2591, 0.9579], ["O", 0.855, 0.0345, 0.9122], ["N", 0.1465, 0.6583, 0.7308], ["O", 0.3058, 0.0541, 0.9088], ["Ta", 0.2543, 0.0256, 0.7689], ["O", 0.8082, 0.4822, 0.72], ["Ta", 0.7844, 0.2207, 0.7707], ["N", 0.9284, 0.2181, 0.7943], ["O", 0.9536, 0.6934, 0.8363], ["N", 0.811, 0.1646, 0.9609], ["N", 0.2262, 0.5202, 0.8392], ["O", 0.3427, 0.0786, 0.726], ["N", 0.6372, 0.8666, 0.9549], ["Ta", 0.9715, 0.2996, 0.9406], ["O", 0.9245, 0.646, 0.7739], ["Ta", 0.0345, 0.3716, 0.8248], ["Ta", 0.2166, 0.6548, 0.9255], ["N", 0.3302, 0.6791, 0.676], ["N", 0.1642, 0.8436, 0.6775], ["O", 0.0282, 0.6384, 0.9097], ["N", 0.3645, 0.6021, 0.9012], ["N", 0.8919, 0.0184, 0.7496], ["O", 0.4851, 0.6674, 0.84], ["O", 0.1525, 0.8588, 0.795], ["Zr", 0.4939, 0.8579, 0.7707], ["O", 0.5565, 0.732, 0.7892], ["O", 0.8124, 0.6467, 0.6734], ["Ta", 0.3855, 0.0212, 0.87], ["O", 0.8392, 0.6407, 0.9585], ["O", 0.1948, 0.3752, 0.7884], ["O", 0.3683, 0.9458, 0.7676], ["Ta", 0.17, 0.1366, 0.9377], ["O", 0.3875, 0.2, 0.7893], ["Ta", 0.4782, 0.3259, 0.8217], ["Ta", 0.0027, 0.7627, 0.936], ["O", 0.0213, 0.4736, 0.9596], ["O", 0.2007, 0.2233, 0.7345], ["O", 0.4879, 0.1898, 0.8476], ["O", 0.6411, 0.3447, 0.9579], ["Zr", 0.2396, 0.3979, 0.8757], ["N", 0.5145, 0.527, 0.6799], ["O", 0.6624, 0.1993, 0.7264], ["Ta", 0.5111, 0.1815, 0.7023], ["N", 0.6076, 0.8573, 0.896], ["N", 0.083, 0.9132, 0.7381], ["N", 0.8351, 0.2591, 0.9069], ["N", 0.331, 0.1742, 0.9598], ["O", 0.6615, 0.3359, 0.6757], ["Ta", 0.5206, 0.6937, 0.9341], ["O", 0.8337, 0.2123, 0.6741], ["O", 0.7736, 0.4844, 0.9002], ["N", 0.8255, 0.7988, 0.798], ["Ta", 0.3403, 0.5532, 0.8036], ["N", 0.343, 0.6605, 0.9569], ["Ta", 0.8434, 0.3403, 0.7027], ["O", 0.9298, 0.9765, 0.8553], ["Ta", 0.4761, 0.1622, 0.9322], ["O", 0.4842, 0.4888, 0.7985], ["O", 0.2105, 0.9708, 0.8526], ["Ta", 0.0557, 0.1734, 0.7689], ["O", 0.6359, 0.8182, 0.6737], ["Ta", 0.4448, 0.76, 0.8715], ["Zr", 0.0311, 0.902, 0.8289], ["O", 0.3333, 0.1789, 0.6773], ["O", 0.0496, 0.2744, 0.8586], ["Ta", 0.6551, 0.6699, 0.8174], ["O", 0.526, 0.5373, 0.9578], ["N", 0.1675, 0.7882, 0.9552], ["O", 0.3732, 0.527, 0.7267], ["O", 0.5025, 0.3396, 0.9112], ["Ta", 0.8739, 0.5363, 0.8108], ["Ta", 0.6514, 0.4901, 0.9291], ["Ta", 0.692, 0.5485, 0.7044], ["O", 0.9944, 0.4977, 0.6756], ["Ta", 0.158, 0.6705, 0.6908], ["O", 0.0995, 0.4607, 0.9053], ["Ta", 0.6869, 0.0443, 0.9255], ["Ta", 0.4875, 0.695, 0.6981], ["N", 0.5539, 0.0875, 0.9022], ["O", 0.643, 0.0494, 0.7825], ["N", 0.8979, 0.4133, 0.8459], ["O", 0.5203, 0.0493, 0.9592], ["O", 0.9253, 0.3072, 0.7355], ["N", 0.3026, 0.6872, 0.7847]]}, "definitions": "The barrier for holes is the channel's valence edge less the insulator's, and that for electrons is the insulator's conduction edge less the channel's. By our own rule, the glass's valence edge passes over one filled level for every 20 anions, which in oxides usually puts it 0.2 to 0.7 eV under the highest, and with nitrogen can put it further. Its conduction edge passes over up to as many empty levels that are spread over fewer than ten atoms.", "run_times": ["r²SCAN and HSE06 on the channel's crystal (4 atoms): 11 s on 16 vCPUs (Intel Xeon).", "melt, quench and vibrations of the glass with PET-MAD, 6 runs (97 atoms): 1,882 to 1,998 s each on 4 vCPUs (AMD EPYC).", "r²SCAN relaxation of the glass in the DFT code, 6 runs (97 atoms): 167 to 480 s each on 16 vCPUs (AMD EPYC).", "levels of the glass in the DFT code, once with HSE06 and twice with dielectric-dependent PBE0, 6 runs (97 atoms): 187 to 452 s each on 16 vCPUs (AMD EPYC, Intel Xeon).", "melt and quench of the insulator on the channel with PET-MAD, 10 runs (276 atoms): 668 to 2,057 s each on 16 vCPUs (AMD EPYC, Intel Xeon).", "r²SCAN relaxation of the stack in the DFT code, 10 runs (366 atoms): 450 to 1,135 s each on 16 vCPUs (AMD EPYC, Intel Xeon)."]}